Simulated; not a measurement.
{"formula": "In2TeSe", "space_group": "P-6m2", "property": "Raman spectrum", "method": {"name": "harmonic modes at Γ, from force constants by displacements in r²SCAN+rVV10, and Born charges and Raman tensors by perturbation theory in r²SCAN, with Placzek's formula for a powder's areas at 532 nm and 300 K, off resonance", "program": "The DFT code, with our own scripts for the modes, their symmetries and their areas", "known_error": "In our tests on 40 insulators, half of 110 measured Raman lines were met within 1.4%, and nine in ten within 7%."}, "notes": ["Strongest means of largest area. Widths aren't calculated, and a narrow line may stand taller.", "Only a few kinds of bond are examined in naming a mode's motion, so it may also stretch others.", "Polar modes are given at their transverse frequencies, with only the Raman area that is scattered within about 15 cm⁻¹ of those. Their longitudinal and oblique waves scatter at other frequencies, and are left out of the lines, the total and the shares.", "The values leave out spin–orbit coupling."], "caution": "Some of these results are doubtful; see the notes after them.", "values": {"lines_allowed_by_symmetry": 11, "strongest_line_cm-1": null, "strongest_line_percent_of_area": null, "strongest_line_efficiency_1e-9_per_cm_per_sr": null, "total_efficiency_1e-9_per_cm_per_sr": null, "lines": [{"frequency_cm-1": 18, "symmetry": "E′", "area_percent_of_strongest": null, "kinetic_energy_and_motion": "In 55%, Te 23%, Se 22%"}, {"frequency_cm-1": 33, "symmetry": "E″", "area_percent_of_strongest": null, "kinetic_energy_and_motion": "In 50%, Te 47%"}, {"frequency_cm-1": 38, "symmetry": "E″", "area_percent_of_strongest": null, "kinetic_energy_and_motion": "In 62%, Se 33%"}, {"frequency_cm-1": 91, "symmetry": "A1′", "area_percent_of_strongest": null, "kinetic_energy_and_motion": "Te 81%, In 17%"}, {"frequency_cm-1": 107, "symmetry": "A1′", "area_percent_of_strongest": null, "kinetic_energy_and_motion": "Se 71%, In 26%"}, {"frequency_cm-1": 145, "symmetry": "E″", "area_percent_of_strongest": null, "kinetic_energy_and_motion": "In 51%, Te 49%; stretches In–Te"}, {"frequency_cm-1": 149, "symmetry": "E′", "area_percent_of_strongest": null, "kinetic_energy_and_motion": "In 52%, Te 48%; stretches In–Te"}, {"frequency_cm-1": 164, "symmetry": "E″", "area_percent_of_strongest": null, "kinetic_energy_and_motion": "Se 63%, In 37%; stretches In–Se"}, {"frequency_cm-1": 168, "symmetry": "E′", "area_percent_of_strongest": null, "kinetic_energy_and_motion": "Se 60%, In 40%; stretches In–Se"}, {"frequency_cm-1": 213, "symmetry": "A1′", "area_percent_of_strongest": null, "kinetic_energy_and_motion": "In 74%, Se 26%; stretches In–Se"}, {"frequency_cm-1": 215, "symmetry": "A1′", "area_percent_of_strongest": null, "kinetic_energy_and_motion": "In 84%, Te 16%; stretches In–Te"}], "optical_modes_by_where_symmetry_allows_them": {"Raman": "4A1′ + 4E″", "infrared": "3A2″", "Raman and infrared": "3E′"}, "mean_electronic_permittivity": 8.44}, "structure": {"cell": {"a": 4.169, "c": 17.249}, "sites": [["In", "2g", 0, 0, 0.0803], ["In", "2h", "1/3", "2/3", 0.419], ["Te", "2i", "2/3", "1/3", 0.1647], ["Se", "2g", 0, 0, 0.3504]], "relaxed_in": "r²SCAN+rVV10", "starting_structure": "a calculated one, made by putting other elements into a structure from the Materials Project or the Crystallography Open Database and relaxing it with the learned potential PET-OMat"}, "ground_state": {"method": "r²SCAN+rVV10", "program": "dft", "energy_above_hull_meV_per_atom": 19, "magnetic_order": "none"}, "notes_on_the_results": {"notes": ["In r²SCAN+rVV10 the least direct gap is only 0.40 eV, under our limit of 0.7 eV, below which a response of third order depends strongly on the gap, and may not be converged. So the lines' areas are unsettled, and nothing that rests on them counts as a value.", "Its lines under 50 cm⁻¹ aren't counted among the strongest, in the shares or in the efficiencies. They lie close to the laser's own line, and their areas go nearly as the inverse square of an unsure frequency. As calculated, and in percent of the strongest line above 50 cm⁻¹, those areas are 16 at 18, 7 at 33 and 52 at 38 cm⁻¹.", "By the unsettled areas, the line of largest area above 50 cm⁻¹, at 107 cm⁻¹ and of symmetry A1′, has an efficiency of 14890 × 10⁻⁹ per cm and steradian, and 57% of the area of all the transverse lines above 50 cm⁻¹. Together, they have 26277 × 10⁻⁹ per cm and steradian.", "In the vibration at 107 cm⁻¹, with the largest move of an atom taken as 0.1 Å, the first-order changes of length include +0.02 Å for In–Se (2.68 Å long) and +0.02 to +0.10 Å for In–In (2.77 to 2.79 Å long, and changing most at 2.79).", "For the three strongest lines above 50 cm⁻¹ by the unsettled areas, the sites with at least 15% of the kinetic energy are: Se (71%) and In2 (25%) in the A1′ line at 107 cm⁻¹; Te (81%) and In1 (16%) in the A1′ line at 91 cm⁻¹; In2 (74%) and Se (26%) in the A1′ line at 213 cm⁻¹. An element's sites are numbered in the structure's order.", "With a least direct gap of only 0.40 eV in r²SCAN+rVV10, the Raman strengths are rough, and in our test a gap of 1.2 eV gave ZnO the wrong strongest line. They grow fast as a gap narrows, so any error in the gap shows in them, and a laser of 2.33 eV that is near the real gap, or above it, gives other strengths, by resonance.", "The lowest frequency is too near zero to tell whether the crystal would distort, since for such a vibration a real one under 20 cm⁻¹ can't be told from an imaginary one.", "A separate calculation of its harmonic spectrum, by frozen waves, found no imaginary mode at its own wavevectors.", "The remaining notes are on the crystal's structure and ground state.", "In r²SCAN+rVV10, a gap as narrow as this crystal's is often half the real one, or less."]}, "run_times": {"this_property": ["r²SCAN+rVV10 finite-difference Γ-point phonons with their ground state (8 atoms, 243 k-points): 61 s on 16 vCPUs (AMD EPYC).", "r²SCAN DFPT permittivity and Born charges with their ground state (8 atoms, 243 k-points, further k-points of its own for the field's response): 10 min on 4 vCPUs (AMD EPYC 7R43).", "r²SCAN DFPT Raman tensors and χ⁽²⁾ with their ground state (8 atoms, 72 k-points, 605-point k-mesh for the density and further k-points of its own for the field's response): 8.0 min on 16 vCPUs (AMD EPYC).", "Together these used 3.1 vCPU-hours."]}}